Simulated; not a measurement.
{"formula": "MgCdZn2Te4", "space_group": "I-42m", "property": "band gap under pressure", "method": {"name": "r²SCAN+rVV10, from cells of slightly less and more volume with the shape and atoms relaxed, at 0 K", "program": "dft", "known_error": "In our tests of r²SCAN on nine mostly stiff crystals without moments, the gap's dE/d ln V was on average 1.0 eV from the measured one and its dE/dP 7 meV per GPa, though a soft crystal's error per GPa can be many times that."}, "notes": ["The slopes leave out spin–orbit coupling, which can change them.", "The remaining notes are on the crystal's structure and ground state.", "The gap in r²SCAN+rVV10 is typically 20 to 30% too narrow, by our tests.", "With spin–orbit coupling a gap in r²SCAN+rVV10 is usually too narrow, so it needn't be nearer the real one than the gap without."], "structure": {"cell": {"a": 6.249, "c": 12.684}, "sites": [["Mg", "2a", 0, 0, 0], ["Cd", "2b", 0, 0, 0.5], ["Zn", "4d", 0, 0.5, 0.25], ["Te", "8i", 0.2469, 0.2469, 0.134]], "relaxed_in": "r²SCAN+rVV10", "starting_structure": "a calculated one from the Alexandria database"}, "values": {"gap_slope_with_pressure_meV_per_GPa": 85.8, "gap_slope_with_log_volume_eV": -3.93, "least_direct_gap_slope_with_log_volume_eV": -3.93, "hydrostatic_bulk_modulus_GPa": 45.8}, "ground_state": {"method": "r²SCAN+rVV10", "program": "dft", "energy_above_hull_meV_per_atom": 17, "band_gap_eV": 1.82, "band_gap_with_spin_orbit_eV": 1.55, "magnetic_order": "none"}, "notes_on_the_results": {"notes": ["With 2% less and more volume (steps of 0.02 in ln V), and the shape and atoms relaxed, the pressure changes by +0.96 and −0.88 GPa, which is a bulk modulus of 45.8 GPa. Each 1% of volume changes a by 0.36% and c by 0.28%.", "The r²SCAN+rVV10 gap changes by +79 meV when squeezed and by −78 meV when stretched, so dE/d ln V is −3.93 eV and dE/dP is 85.8 meV per GPa.", "The gap stays direct, so the least direct gap has nearly the same slope."]}, "run_times": {"this_property": ["r²SCAN+rVV10 relaxation in a fixed cell, 5 runs (8 atoms, 147 k-points): from 6 s (1 step) to 12 s (3 steps) on 16 vCPUs (AMD EPYC), summing to 44 s.", "r²SCAN+rVV10 single point with band energies, 3 runs (8 atoms, 36 k-points, bands at 31 k-points): 14 to 15 s each on 4 vCPUs (AMD EPYC), summing to 43 s.", "Together these used 15 vCPU-minutes."]}}